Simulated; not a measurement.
{"material": "Ge/ZnSe on ZnSe(110)", "family": "junctions between semiconductors of different families", "design": {"substrate": "ZnSe", "face": "110", "first": "Ge", "second": "ZnSe"}, "junction": "Ge/ZnSe on ZnSe(110)", "substrate": "ZnSe", "face": "110", "method": "VASP. Each layer is strained to the substrate's lattice and relaxed in r²SCAN+rVV10. Its band edges are HSE06's, plus the shift that spin–orbit coupling gives the valence edge in r²SCAN. A superlattice of the two, relaxed in r²SCAN, lines them up. An alloy's conduction edge is the centre of its lowest unfolded valley.", "check_against_measurements": {"summary": "Against 14 measured junctions between families, the barrier for holes missed by 0.38 eV on average and by up to 0.75. Ten have germanium or its tin alloy as one side, six of them from one laboratory, and all ten steps came out too large in size. Only two join a III–V to a II–VI, and both came out about 0.2 eV too small. The other two, with silicon and copper chloride, came out 0.6 eV too small, and silicon-rich layers were left out of these rules after that was seen. Ten were measured on (001), where the offset depends on the interface's make-up, and all were calculated on (110). Barriers for electrons missed by 0.34 on average, their changes were no better than predicting none, and the gaps weren't scored.", "properties": {"barrier for holes": {"bar": "missed, with values 0.38 eV off on average against a bar of 0.34, though its error in a change is 0.17 where predicting no change has 0.49", "least_change_taken_as_resolved": "0.65 eV"}}, "failed": {"barrier for electrons": "an error in a change of 0.34 eV, against a bar of 0.17 and 0.33 for predicting no change"}}, "limits": "The atoms are at rest and the interfaces abrupt. Each layer is taken as coherent and uniform, whether or not it could be grown so. This method's gaps are mostly too small, by up to about 0.3 eV in cubic III–V compounds, 0.5 in cubic II–VI ones and 0.9 in ZnO, so it can close a narrow gap that is really open. Real interfaces between families mix and dope each other, which is left out.", "definition": "A barrier is the step in energy that a carrier meets in passing from the first layer into the second, as the mean of the superlattice's two interfaces. For electrons it is the second layer's conduction edge less the first's, and for holes the first layer's valence edge less the second's.", "barriers_eV": {"HSE06": {"electrons": 0.053, "holes": 1.586}, "HSE06 with spin–orbit coupling": {"electrons": 0.053, "holes": 1.557}}, "alignment_as_calculated": "of type I, with both carriers in the first layer, though its smaller barrier is near enough to zero for the method's error to change the type", "first_layer": {"material": "Ge", "cell": "four atoms", "unstrained_a_by_Vegards_law_A": 5.65, "mean_strain_in_plane_percent": -0.05, "strain_along_growth_axis_percent": 0.03, "mean_tensile_stress_in_plane_GPa": -0.1, "mean_bond_lengths_A": {"Ge–Ge": 2.446}, "band_gap_eV": {"HSE06": 0.808, "HSE06 with spin–orbit coupling": 0.713}, "HSE06_valleys_above_conduction_edge_eV": {"L": [0.01, 0.01, 0.0, 0.0], "Γ": [0.09], "Δ": [0.24, 0.24, 0.23], "X": [0.44, 0.44, 0.43]}, "r2SCAN_splitting_of_top_two_valence_bands_eV": 0.003, "structure_before_relaxing": {"cell_A": [[3.993, 0.0, 0.0], [0.0, 5.647, 0.0], [0.0, 0.0, 3.996]], "symbols": ["Ge", "Ge", "Ge", "Ge"], "positions_A": [[0.0, 0.0, 0.999], [0.0, 1.412, 2.997], [1.997, 2.824, 2.997], [1.997, 4.235, 0.999]]}, "structure_after_relaxing": {"cell_A": [[3.993, 0.0, 0.0], [0.0, 5.647, 0.0], [0.0, 0.0, 3.996]], "symbols": ["Ge", "Ge", "Ge", "Ge"], "positions_A": [[0.0, 0.0, 0.999], [0.0, 1.412, 2.997], [1.997, 2.824, 2.997], [1.997, 4.235, 0.999]]}}, "second_layer": {"material": "ZnSe", "cell": "four atoms", "unstrained_a_by_Vegards_law_A": 5.647, "mean_strain_in_plane_percent": 0.0, "strain_along_growth_axis_percent": -0.0, "mean_tensile_stress_in_plane_GPa": 0.0, "mean_bond_lengths_A": {"Zn–Se": 2.445}, "band_gap_eV": {"HSE06": 2.447, "HSE06 with spin–orbit coupling": 2.323}, "HSE06_valleys_above_conduction_edge_eV": {"Γ": [-0.0], "L": [1.22, 1.22, 1.22, 1.22], "X": [1.38, 1.38, 1.38], "Δ": [1.51, 1.51, 1.51]}, "r2SCAN_splitting_of_top_two_valence_bands_eV": 0.0, "structure_before_relaxing": {"cell_A": [[3.993, 0.0, 0.0], [0.0, 5.647, 0.0], [0.0, 0.0, 3.993]], "symbols": ["Zn", "Se", "Zn", "Se"], "positions_A": [[0.0, 0.0, 0.998], [0.0, 1.412, 2.995], [1.997, 2.824, 2.995], [1.997, 4.235, 0.998]]}, "structure_after_relaxing": {"cell_A": [[3.993, 0.0, 0.0], [0.0, 5.647, 0.0], [0.0, 0.0, 3.993]], "symbols": ["Zn", "Se", "Zn", "Se"], "positions_A": [[0.0, 0.0, 0.998], [0.0, 1.412, 2.995], [1.997, 2.824, 2.995], [1.997, 4.235, 0.998]]}}, "superlattice_before_relaxing": {"cell_A": [[3.993, 0.0, 0.0], [0.0, 5.647, 0.0], [0.0, 0.0, 31.958]], "symbols": ["Ge", "Ge", "Ge", "Ge", "Ge", "Ge", "Ge", "Ge", "Ge", "Ge", "Ge", "Ge", "Ge", "Ge", "Ge", "Ge", "Zn", "Se", "Zn", "Se", "Zn", "Se", "Zn", "Se", "Zn", "Se", "Zn", "Se", "Zn", "Se", "Zn", "Se"], "positions_A": [[3.993, 0.0, 0.999], [3.993, 1.412, 2.997], [1.997, 2.824, 2.997], [1.997, 4.235, 0.999], [3.993, 0.0, 4.996], [3.993, 1.412, 6.994], [1.997, 2.824, 6.994], [1.997, 4.235, 4.996], [3.993, 0.0, 8.992], [3.993, 1.412, 10.99], [1.997, 2.824, 10.99], [1.997, 4.235, 8.992], [3.993, 0.0, 12.988], [3.993, 1.412, 14.987], [1.997, 2.824, 14.987], [1.997, 4.235, 12.988], [3.993, 0.0, 16.984], [3.993, 1.412, 18.98], [1.997, 2.824, 18.98], [1.997, 4.235, 16.984], [3.993, 0.0, 20.977], [3.993, 1.412, 22.974], [1.997, 2.824, 22.974], [1.997, 4.235, 20.977], [3.993, 0.0, 24.97], [3.993, 1.412, 26.967], [1.997, 2.824, 26.967], [1.997, 4.235, 24.97], [3.993, 0.0, 28.963], [3.993, 1.412, 30.96], [1.997, 2.824, 30.96], [1.997, 4.235, 28.963]]}, "superlattice_after_relaxing": {"cell_A": [[3.993, 0.0, 0.0], [0.0, 5.647, 0.0], [0.0, 0.0, 31.958]], "symbols": ["Ge", "Ge", "Ge", "Ge", "Ge", "Ge", "Ge", "Ge", "Ge", "Ge", "Ge", "Ge", "Ge", "Ge", "Ge", "Ge", "Zn", "Se", "Zn", "Se", "Zn", "Se", "Zn", "Se", "Zn", "Se", "Zn", "Se", "Zn", "Se", "Zn", "Se"], "positions_A": [[3.994, 0.029, 1.102], [3.994, 1.586, 2.995], [1.997, 2.996, 3.009], [1.997, 4.282, 0.938], [3.993, 0.151, 4.985], [3.993, 1.565, 6.983], [1.996, 2.977, 7.007], [1.997, 4.387, 5.012], [3.993, 0.153, 8.979], [3.992, 1.563, 10.973], [1.996, 2.975, 11.0], [1.996, 4.389, 9.002], [3.992, 0.173, 12.976], [3.992, 1.459, 15.047], [1.996, 2.853, 14.883], [1.996, 4.41, 12.99], [3.992, -0.022, 16.923], [3.992, 1.258, 19.021], [1.995, 2.656, 18.987], [1.995, 4.141, 17.01], [3.992, -0.151, 21.007], [3.993, 1.266, 22.99], [1.996, 2.675, 22.965], [1.996, 4.087, 20.971], [3.994, -0.149, 24.979], [3.994, 1.264, 26.973], [1.998, 2.672, 26.939], [1.997, 4.089, 24.954], [3.995, -0.168, 28.956], [3.994, 1.318, 30.932], [1.998, 2.801, 31.02], [1.998, 4.081, 28.923]]}, "run_times": ["r²SCAN+rVV10 relaxation of a strained layer in VASP, 2 runs (4 atoms): 59 to 63 s each on 16 vCPUs (Intel Xeon).", "r²SCAN and HSE06 levels of a strained layer in VASP, 2 runs (4 atoms): 129 to 213 s each on 16 vCPUs (AMD EPYC).", "r²SCAN levels of a strained layer, without and with spin–orbit coupling, in VASP, 2 runs (4 atoms): 56 to 61 s each on 16 vCPUs (AMD EPYC, Intel Xeon).", "r²SCAN relaxation of the superlattice in VASP (32 atoms): 1,852 s on 16 vCPUs (AMD EPYC)."]}